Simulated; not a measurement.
{"formula": "V6O11", "space_group": "P-1", "property": "magnetic ground state among collinear orders", "method": {"name": "r²SCAN", "program": "dft", "known_error": "On oxides and halides that come out as metals without a U in our tests, it told rightly whether a magnet has a net moment or is an antiferromagnet in 25 of 44, and gave moments to 32 of 38 that have no magnetic order. Its competing phases and elements may have used one too. Put on one zero, their energies agreed within 0.13 meV per atom in nine of ten, but about one magnetic run in fifty ended in another state."}, "notes": ["The moments are spins alone, and a site's is that within a sphere whose radius is about 0.4 of its atom's shortest bond.", "A label such as V1 counts that element's sites, in the structure's order.", "The polarisation is averaged over about 0.1 eV.", "Without a U, r²SCAN can turn an insulating oxide or halide with moments into a metal.", "r²SCAN can give a metal moments that are too large, or that the real one lacks, and can choose the wrong order."], "caution": "Some of these results are doubtful; see the notes after them.", "structure": {"cell": {"a": 5.475, "b": 6.964, "c": 9.569, "alpha": 89.76, "beta": 79.42, "gamma": 71.17}, "sites": [["V", "2i", 0.1789, 0.2991, 0.0638], ["V", "2i", 0.1902, 0.7977, 0.061], ["V", "2i", 0.2484, 0.3557, 0.4106], ["V", "2i", 0.2137, 0.865, 0.4149], ["V", "2i", 0.312, 0.9315, 0.7553], ["V", "2i", 0.2987, 0.4249, 0.7487], ["O", "2i", 0.0092, 0.5965, 0.1086], ["O", "2i", 0.0458, 0.9228, 0.2444], ["O", "2i", 0.1044, 0.1461, 0.4701], ["O", "2i", 0.1223, 0.4814, 0.6091], ["O", "2i", 0.1887, 0.7013, 0.8551], ["O", "2i", 0.2134, 0.0405, 0.9672], ["O", "2i", 0.3341, 0.2428, 0.2135], ["O", "2i", 0.3658, 0.5802, 0.3473], ["O", "2i", 0.3989, 0.8029, 0.5742], ["O", "2i", 0.4453, 0.1371, 0.7032], ["O", "2i", 0.4837, 0.321, 0.9319]], "relaxed_in": "r²SCAN", "starting_structure": "a calculated one from the Materials Project"}, "values": {"magnetic_order": "ferromagnetic", "kind_of_order_is_decided_in_this_method": true, "net_moment_μB_per_formula_unit": 8.0, "magnetisation_T": 0.55, "site_moments_μB": {"V1": 1.11, "V2": 0.84, "V3": 1.26, "V4": 1.16, "V5": 1.06, "V6": 0.97, "O2": -0.07, "O3": -0.1, "O4": -0.1, "O7": -0.11, "O8": -0.05, "O9": -0.08, "O10": -0.07, "O11": -0.09}, "spin_polarisation_at_fermi_level_percent": 100, "whole_band_gap_of_the_insulating_spin_eV": 3.24, "list_of_orders": [{"order": "parallel spins", "energy_meV_per_magnetic_atom": 0}, {"order": "spins opposed in none of the V4–V4 pairs at 2.73 Å, all of the V1–V2 pairs at 2.78 Å, none of the V1–V6 pairs at 2.97 Å, none of the V2–V5 pairs at 3.02 Å, none of the V3–V4 pairs at 3.49 Å, none of the V3–V6 pairs at 3.51 Å and none of the V3–V4 pairs at 3.53 Å", "energy_meV_per_magnetic_atom": 15.1}, {"order": "spins opposed in none of the V4–V4 pairs at 2.73 Å, none of the V1–V2 pairs at 2.78 Å, all of the V1–V6 pairs at 2.97 Å, none of the V2–V5 pairs at 3.02 Å, half of the V3–V4 pairs at 3.49 Å, all of the V3–V6 pairs at 3.51 Å and none of the V3–V4 pairs at 3.53 Å", "energy_meV_per_magnetic_atom": 17.4}, {"order": "spins opposed in all of the V4–V4 pairs at 2.73 Å, none of the V1–V2 pairs at 2.78 Å, none of the V1–V6 pairs at 2.97 Å, none of the V2–V5 pairs at 3.02 Å, none of the V3–V4 pairs at 3.49 Å, none of the V3–V6 pairs at 3.51 Å and all of the V3–V4 pairs at 3.53 Å", "energy_meV_per_magnetic_atom": 56}]}, "ground_state": {"method": "r²SCAN", "program": "dft", "energy_above_hull_meV_per_atom": 0}, "notes_on_the_results": {"notes": ["By their coarse meshes of k-points, the list's energies can be several meV off.", "Learned potentials relaxed some other structures of this formula and put them higher, and DFT didn't calculate them, so one may still be lower.", "This is the lowest state found from 48 collinear starts. The list's distances and energies, per V, are from rougher runs with fewer k-points, on the structure relaxed from parallel spins. With the two compared states relaxed and with the full k-points, the best other state lies 12.8 meV per V higher. The list leaves out further states, from +25 up.", "It is a half-metal, with its gap in the minority spin."]}}